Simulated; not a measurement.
{"formula": "Cs2Ag2Cl5", "space_group": "P4/mmm", "property": "Bader charges", "method": {"name": "r²SCAN+rVV10, with Bader's analysis of the density", "program": "our DFT code", "known_error": "In our tests on over 100 crystals, our DFT code's and VASP's mean charges of an element differed by 0.01 e in the median, and by about 0.3 e at most, in perchlorates, where our DFT code's match a calculation with all the electrons."}, "notes": ["Sites are numbered by element in the order of the structure's list, and are given only where an element's atoms differ by 0.05 e or more.", "A Bader charge is not an oxidation state: in a salt it's usually smaller, and in an alloy it also counts how the atoms share the space.", "Our own script averages the atoms' charges, and gives any maximum of the density on a bond between two like atoms of a non-metal or metalloid to those atoms.", "Electrons between the atoms, as in an electride, count as an atom's unless the density has a maximum there."], "caution": "The crystal's structure or ground state is in some doubt; see the notes after the results.", "values": {"mean_charges_e": {"Cs": 0.87, "Ag": 0.71, "Cl": -0.63}, "charges_of_unlike_sites_e": {"Cl1": -0.73, "Cl2": -0.61}, "mean_basin_volumes_Å3": {"Cs": 37.1, "Ag": 19.9, "Cl": 29.8}}, "structure": {"cell": {"a": 5.042, "c": 10.506}, "sites": [["Cs", "1a", 0, 0, 0], ["Cs", "1b", 0, 0, 0.5], ["Ag", "2h", 0.5, 0.5, 0.2525], ["Cl", "1c", 0.5, 0.5, 0], ["Cl", "4i", 0, 0.5, 0.2756]], "relaxed_in": "r²SCAN+rVV10", "starting_structure": "a calculated one from the Alexandria database"}, "ground_state": {"method": "r²SCAN+rVV10", "program": "our DFT code", "energy_above_hull_meV_per_atom": 22, "magnetic_order": "none"}, "notes_on_the_results": {"notes": ["The remaining notes are on the crystal's structure and ground state.", "By the formula's charges, there are holes on its Ag or its anions, which r²SCAN+rVV10 may spread too far. So the real crystal may have moments or a gap, as most other salts with such holes do in our calculations."]}, "run_times": {"this_property": ["Our DFT code, r²SCAN+rVV10 single point with Bader charges (9 atoms, 384 k-points): 39 s on 4 vCPUs (Intel Xeon)."]}}